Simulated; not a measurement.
{"formula": "Rh4Pt3Sn", "space_group": "C2/m", "property": "relaxed structure and formation energy", "method": {"name": "r²SCAN", "program": "dft", "known_error": "On alloys and other crystals with few anions or none in our tests, it missed measured formation enthalpies by 0.05 eV per atom and volumes by 1.5% on average. Its competing phases and elements may have used any of our builds. Put on one zero, their energies agreed within 0.13 meV per atom in nine of ten, but about one magnetic run in fifty ended in another state."}, "notes": ["A learned potential took the relaxation's first steps, and DFT finished it. No distortion of lower symmetry was looked for, except any that an order of spins or orbitals brings, so the crystal may be unstable against one.", "The values with spin–orbit coupling rest on a further run, with no atom moved. All the others leave it out.", "The hull is built from a list of measured and predicted phases of these elements, in the same method. Most of those were relaxed by a learned potential and then loosely by DFT, which in a few left the potential's cell as it was.", "In our tests the cohesive energies of 22 transition metals missed by 0.4 eV per atom on average, and a compound carries its elements' errors in proportion.", "The states at the Fermi level are averaged over about 0.1 eV.", "A label such as Rh1 counts that element's sites, in the structure's order.", "The formation energy is relative to fcc Rh, fcc Pt and grey Sn.", "Our list of phases has no other structure of this formula, so none was compared.", "r²SCAN puts grey tin, the reference for Sn, about 0.1 eV per atom too far below white tin, the metal (against the real difference in Mehl et al., arXiv:2010.07168). So a metal's formation energy can be about 0.1 eV too high for each Sn atom, as our fit to measured intermetallics also finds, with a wide scatter. That changes its energy above the hull only where elemental Sn is a competing phase."], "caution": "Some of these results are doubtful; see the notes after them.", "structure": {"cell": {"a": 8.666, "b": 3.947, "c": 7.884, "beta": 117.18}, "sites": [["Rh", "4i", 0.2489, 0, 0.3721], ["Rh", "4i", 0.2502, 0, 0.876], ["Pt", "2a", 0, 0, 0], ["Pt", "4i", 0.4999, 0, 0.7542], ["Sn", "2c", 0, 0, 0.5]], "relaxed_in": "r²SCAN", "before_relaxation": {"source": "a calculated one from the Alexandria database", "space_group": "C2/m", "cell": {"a": 8.732, "b": 3.99, "c": 7.963, "beta": 117.19}, "sites": [["Rh", "4i", 0.2494, 0, 0.3719], ["Rh", "4i", 0.2497, 0, 0.8761], ["Pt", "2a", 0, 0, 0], ["Pt", "4i", 0.4994, 0, 0.7548], ["Sn", "2c", 0, 0, 0.5]]}}, "values": {"formation_energy_eV_per_atom": -0.135, "energy_above_hull_meV_per_atom": 69, "cohesive_energy_eV_per_atom": 5.39, "band_gap_eV": 0.0, "states_at_fermi_level_per_eV_per_atom": 1.44, "unenhanced_sommerfeld_coefficient_mJ_per_K2_per_mol_of_atoms": 3.4, "density_g_per_cm3": 15.44, "volume_Å3_per_atom": 15.0, "magnetic_order": "none", "formation_energy_with_spin_orbit_eV_per_atom": -0.142, "band_gap_with_spin_orbit_eV": 0.0, "states_at_fermi_level_with_spin_orbit_per_eV_per_atom": 1.26, "dimensions_of_bonding": 3, "is_polar": false, "nearest_neighbours_Å": {"Rh–Pt": 2.72, "Rh–Sn": 2.76}, "neighbours": {"Rh1": "5 Pt at 2.73 to 2.80 Å, 3 Sn (2 at 2.76 and 1 at 2.77 Å) and 4 Rh (2 at 2.78 and 2 at 2.82 Å) [cuboctahedron]", "Rh2": "7 Pt (1 at 2.72, 1 at 2.74 and 5 at 2.76 Å), 1 Sn at 2.76 Å and 4 Rh at 2.78 Å [cuboctahedron]", "Pt1": "8 Rh (2 at 2.73 and 6 at 2.76 Å) and 4 Pt at 2.77 Å [cuboctahedron]", "Pt2": "8 Rh at 2.72 to 2.80 Å, 2 Pt at 2.77 Å and 2 Sn at 2.81 Å [cuboctahedron]", "Sn": "8 Rh (6 at 2.76 and 2 at 2.77 Å) and 4 Pt at 2.81 Å [cuboctahedron]"}, "shortest_distances_of_other_pairs_Å": {"Sn–Sn": 3.95}, "lowest_mixture_of_other_formulas": [{"formula": "Rh3Pt", "space_group": "I4/mmm", "share_of_atoms": 0.5, "formation_energy_eV_per_atom": -0.023, "structure_is_from": "the Materials Project"}, {"formula": "Pt2RhSn", "space_group": "P4/mmm", "share_of_atoms": 0.5, "formation_energy_eV_per_atom": -0.384, "structure_is_from": "OQMD"}], "energy_above_that_mixture_meV_per_atom": 69}, "notes_on_the_results": {"notes": ["No lower state came from starting with parallel or opposed spins. The first, coarse run had moments, which died in the relaxation.", "Spin–orbit coupling's change in the states at the Fermi level is so large that it may come from a sharp peak in the density of states, and is then unreliable."]}, "run_times": {"relaxation_and_ground_state": ["The learned potential PET-MAD, first guess at the structure, which DFT may not use (8 atoms): 10 s on 4 vCPUs (AMD EPYC).", "r²SCAN single point, 18 runs (8 atoms): from 7 s (300 k-points, light settings) to 67 s (288 k-points, spin-polarised, light settings) on 4 vCPUs, summing to 12 min.", "r²SCAN single point, 3 runs: from 10 s (16 atoms, 144 k-points, spin-polarised, light settings) to 14 s (16 atoms, 150 k-points, spin-polarised, light settings) on 16 vCPUs, summing to 38 s.", "r²SCAN relaxation, 2 runs (8 atoms, 375 k-points, spin-polarised, 5 steps): 13 to 15 s each on 16 vCPUs (AMD EPYC).", "r²SCAN single point with band energies (8 atoms, 400 k-points, bands at 546 k-points): 10 s on 16 vCPUs (AMD EPYC).", "r²SCAN single point with density of states (8 atoms, 192 k-points, 1,536-point k-mesh for the density of states): 20 s on 16 vCPUs (Intel Xeon).", "r²SCAN+SOC single point with density of states (8 atoms, 192 k-points, 1,536-point k-mesh for the density of states): 28 s on 16 vCPUs (AMD EPYC).", "Together these used 82 vCPU-minutes."]}}